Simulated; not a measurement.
{"formula": "Sr2P4O12·6H2O", "space_group": "P-1", "property": "effective masses", "method": {"name": "r²SCAN without spin–orbit coupling or phonons, as the bare bands' conductivity masses, averaged over each edge's carriers at 300 K", "program": "The DFT code and BoltzTraP2 26.3.1", "known_error": "We have no test on bands as narrow as its holes', whose masses depend strongly on the functional, and whose real carriers often hop as small polarons, while in our tests the electrons' masses of 12 semiconductors were 8% off HSE06's."}, "notes": ["A carrier's mass is the harmonic mean over directions.", "The distance to the next band is the least at one k-point, among the states within 0.1 eV of the edge.", "A density-of-states mass gives the effective density of states at 300 K, and can lie under the conductivity mass where a band isn't parabolic.", "Coordinates of k are in the reciprocal axes of the conventional cell.", "The remaining notes are on the crystal's structure and ground state.", "The gap in r²SCAN is typically 20 to 30% too narrow, by our tests."], "caution": "The crystal's structure or ground state is in some doubt; see the notes after the results.", "values": {"electron_mass_mₑ": 0.52, "electron_masses_by_direction_mₑ": {"at 24° from the normal to the ac plane": 0.51, "at 12° from [01−1]": 0.52, "at 15° from a": 0.53}, "electron_density_of_states_mass_mₑ": 0.52, "effective_density_of_conduction_states_at_300_K_per_cm3": 9.3e+18, "conduction_bottom_at": "Γ", "distance_to_the_next_conduction_band_eV": 2.04, "hole_mass_mₑ": 10, "hole_masses_by_direction_mₑ": {"at 14° from [1−10]": 6.5, "at 5° from c": 9.9, "at 22° from [110]": 29}, "hole_density_of_states_mass_mₑ": 7.7, "effective_density_of_valence_states_at_300_K_per_cm3": 5.4e+20, "valence_top_at": "zone-boundary point k = (0.5, −0.5, 0)", "distance_to_the_next_valence_band_eV": 0.01}, "structure": {"cell": {"a": 6.617, "b": 7.335, "c": 8.576, "alpha": 102.08, "beta": 109.91, "gamma": 95.35}, "sites": [["Sr", "2i", 0.096, 0.254, 0.1912], ["H", "2i", 0.2306, 0.5108, 0.7407], ["H", "2i", 0.2517, 0.4665, 0.9129], ["H", "2i", 0.2823, 0.1442, 0.8972], ["H", "2i", 0.341, 0.3264, 0.5717], ["H", "2i", 0.3433, 0.5317, 0.5556], ["H", "2i", 0.4772, 0.2959, 0.0415], ["P", "2i", 0.2593, 0.8035, 0.2609], ["P", "2i", 0.3434, 0.9076, 0.6263], ["O", "2i", 0.1393, 0.8973, 0.1275], ["O", "2i", 0.1949, 0.9171, 0.7228], ["O", "2i", 0.2016, 0.8872, 0.4274], ["O", "2i", 0.2442, 0.4127, 0.5332], ["O", "2i", 0.2356, 0.595, 0.2239], ["O", "2i", 0.2425, 0.5714, 0.8575], ["O", "2i", 0.3177, 0.2592, 0.9896], ["O", "2i", 0.4813, 0.1192, 0.6756], ["O", "2i", 0.4946, 0.7677, 0.6385]], "relaxed_in": "r²SCAN", "starting_structure": "a calculated one from the Materials Project"}, "ground_state": {"method": "r²SCAN", "program": "dft", "energy_above_hull_meV_per_atom": 25, "magnetic_order": "none"}, "notes_on_the_results": {"notes": ["The remaining notes are on the crystal's structure and ground state.", "The crystal lies 25 meV per atom above another structure of this formula, one built by analogy with a form of CaH₆P₂O₉, in space group P-1 too but with its atoms arranged differently."]}, "run_times": {"this_property": ["r²SCAN single point with band energies, 5 runs (36 atoms, 36 k-points): from 17 s (bands at 320 k-points) to 33 s (bands at 304 k-points) on 16 vCPUs (AMD EPYC), summing to 1.9 min.", "BoltzTraP2, band interpolation and Boltzmann transport (36 atoms, 7 bands, 591 irreducible k-points): 7 s on 4 vCPUs (Intel Xeon).", "Together these used 32 vCPU-minutes."]}}